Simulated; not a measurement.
{"formula": "Ca2Ag3Al2", "space_group": "C2/m", "property": "optical response and colour of a metal", "method": {"name": "r²SCAN", "program": "dft", "known_error": "In our tests on 21 metals, its reflectance near 633 nm missed the measured one by 4 percentage points in the median, but by 19 to 28 in copper, TiN and AuAl₂, and in an earlier test by 38 in VN."}, "notes": ["The spectrum is that of independent particles, without local fields or spin–orbit coupling. The free electrons' damping isn't calculated, but taken as 0.1 eV. The transitions between bands are smeared by 0.1 eV, and their lifetimes, which would smooth peaks and dips, are left out.", "A reflectance is a flat surface's at normal incidence, and the colour is that of its mirror reflection in daylight. They and ε are means over polarisations. The film is free-standing and has that mean ε, and the sunlight is AM1.5G. The sphere is far smaller than the wavelength, and a value for a range is a mean over photon energy.", "r²SCAN puts the filled d bands of Ag too high, so any transitions from them begin too low, in a true metal by some tenths of an eV.", "The lowest plasmon is taken as the first energy at which ε₁ rises through zero with an ε₂ under 2, or under 5 if that zero is sharp. The strongest peak of energy loss can lie far higher. Over 8 eV ε₁ often grazes zero, so the plasmon can be many eV wide, and another zero could have counted. Its energy hasn't been tested against measurement."], "structure": {"cell": {"a": 10.956, "b": 4.34, "c": 7.242, "beta": 116.44}, "sites": [["Ca", "4i", 0.3574, 0, 0.24], ["Ag", "2a", 0, 0, 0], ["Ag", "4i", 0.1367, 0, 0.4358], ["Al", "4i", 0.3673, 0, 0.7907]], "relaxed_in": "r²SCAN", "starting_structure": "a calculated one from the Alexandria database"}, "values": {"unscreened_plasma_energy_of_free_electrons_eV": 4.1, "least_unscreened_plasma_energy_over_polarisations_eV": 2.55, "polarisation_of_plasmon_and_onset": "in the direction in which the crystal conducts best", "lowest_plasmon_eV": 9.4, "interband_onset_eV": null, "reflectance_percent": {"450 nm": 57, "550 nm": 57, "633 nm": 65, "650 nm": 66}, "permittivity_at_633_nm": {"ε1": -8.5, "ε2": 11}, "interband_ε2": {"0.5 eV": 77, "0.75 eV": 56, "1 eV": 43, "1.25 eV": 25, "1.5 eV": 15, "2 eV": 10, "3 eV": 5.7, "5 eV": 4.5}, "plasmonic_quality_−ε1/ε2_at_633_nm": 0.8, "colour_CIELAB": {"L*": 81, "a*": 4, "b*": 2, "C*": 4}, "sunlight_absorbed_by_an_opaque_piece_percent": 33, "daylight_through_a_10_nm_film_percent": 38, "width_of_hyperbolic_range_eV": 0.0, "absorption_of_a_small_sphere_in_water_um2_per_um3": {"400 to 700 nm": 29, "700 to 1350 nm": 4.7}, "mean_interband_ε2_from_800_to_2500_nm": 41}, "ground_state": {"method": "r²SCAN", "program": "dft", "energy_above_hull_meV_per_atom": 64, "magnetic_order": "none"}, "notes_on_the_results": {"notes": ["The free electrons' plasma energy is 4.10 eV (5.2 along b, 4.1 at 50° from c and 2.6 at 23° from a). The plasmon is given for light polarised in the direction in which the crystal conducts best. That polarisation's ε₁ first rises through zero at 3.68 eV, but with an ε₂ of 4.1 that is too damped to count as a plasmon. With such a loss a zero counts only if its width is under a fifth of its energy, and this one's width is 1.18 eV. The lowest zero that is sharp, or has little loss, is the plasmon at 9.40 eV.", "For light polarised in the direction in which the crystal conducts best, the ε₂ of the transitions between bands is already over 1 at 0.3 eV, the lowest energy that is looked at, so no onset is given. A clear window, in which it stays under 1 just above the plasmon, is looked for only where the plasmon lies under 5 eV.", "At 633 nm, by axis, ε is −12 + 10i at 45° from c, −11 + 8.9i along b and −2.8 + 13i at 19° from a. Depending on the polarisation, the reflectance runs from 51 to 72%, a contrast of 20 points by the unrounded values.", "The absorption of a small sphere of it in water has no strong, clear peak between 0.5 and 5 eV, but rises to 80 μm² per μm³ by 5 eV. The sphere's plasmon needs ε₁ near −3.5 and a small ε₂.", "From 4.67 eV to 5.36 eV, ε₁ is negative for one polarisation and positive for another, and that is the widest of several such stretches. But to count as hyperbolic it has to be larger in size than ε₂ in both, and no such range is 0.05 eV wide. Within that stretch it comes nearest at 5.08 eV, where ε is −1.0 + 4.0i perpendicular to the ab plane and 1.0 + 5.0i along a."]}, "run_times": {"this_property": ["r²SCAN single point with independent-particle optics (7 atoms, 400 k-points, 200-point k-mesh for the optics, 97 bands, k·p interpolation between the k-points): 1.8 min on 4 vCPUs (AMD EPYC)."]}}